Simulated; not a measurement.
{"formula": "CsSrHgF6", "space_group": "Imma", "property": "relaxed structure and formation energy", "method": {"name": "r²SCAN", "program": "dft", "known_error": "On oxides and halides in our tests, it missed measured formation enthalpies by 0.07 eV per atom and volumes by 1% on average. Its competing phases and elements may have used any of our builds. Put on one zero, their energies agreed within 0.13 meV per atom in nine of ten, but about one magnetic run in fifty ended in another state."}, "notes": ["A learned potential took the relaxation's first steps, and DFT finished it. No distortion of lower symmetry was looked for, except any that an order of spins or orbitals brings, so the crystal may be unstable against one.", "The values with spin–orbit coupling rest on a further run, with no atom moved and the spins started along c. All the others leave it out.", "The hull is built from a list of measured and predicted phases of these elements, in the same method. Most of those were relaxed by a learned potential and then loosely by DFT, which in a few left the potential's cell as it was.", "A label such as F1 counts that element's sites, in the structure's order.", "The formation energy is relative to bcc Cs, fcc Sr (ferromagnetic in r²SCAN, unlike the real metal; the moments lower that metal by about 8 meV per Sr atom), solid Hg and F₂ molecules.", "Our list of phases has no other structure of this formula, so none was compared.", "r²SCAN can choose the wrong magnetic order, or give one to a crystal that really has none."], "values": {"formation_energy_eV_per_atom": -2.659, "energy_above_hull_meV_per_atom": 39, "cohesive_energy_eV_per_atom": 3.57, "band_gap_eV": 0.97, "gap_is_direct": true, "least_direct_gap_eV": 0.97, "density_g_per_cm3": 5.05, "volume_Å3_per_atom": 19.53, "magnetic_order": "antiferromagnetic", "kind_of_order_is_decided_in_this_method": true, "net_moment_μB_per_formula_unit": 0.0, "formation_energy_with_spin_orbit_eV_per_atom": -2.665, "band_gap_with_spin_orbit_eV": 0.93, "dimensions_of_bonding": 3, "is_polar": false, "nearest_neighbours_Å": {"Hg–F": 2.08, "Sr–F": 2.39, "Cs–F": 2.95}, "neighbours": {"Cs": "9 F (1 at 2.95, 4 at 3.08 and 4 at 3.32 Å)", "Sr": "8 F (2 at 2.39, 2 at 2.50 and 4 at 2.66 Å)", "Hg": "6 F (4 at 2.08 and 2 at 2.37 Å)", "F1": "2 Hg at 2.37 Å and 2 Sr at 2.50 Å", "F2": "2 Sr at 2.39 Å (111° apart) and 1 Cs at 2.95 Å", "F3": "1 Hg at 2.08 Å, 1 Sr at 2.66 Å and 2 Cs at 3.08 and 3.32 Å"}, "shortest_distances_of_other_pairs_Å": {"Sr–Hg": 3.93, "Sr–Sr": 3.94}, "lowest_mixture_of_other_formulas": [{"formula": "CsHgF4", "space_group": "C2/c", "share_of_atoms": 0.667, "formation_energy_eV_per_atom": -1.927, "structure_is_from": "Alexandria"}, {"formula": "SrF2", "space_group": "Fm-3m", "share_of_atoms": 0.333, "formation_energy_eV_per_atom": -4.24, "structure_is_from": "the Materials Project"}], "energy_above_that_mixture_meV_per_atom": 39}, "structure": {"cell": {"a": 7.882, "b": 8.242, "c": 10.825}, "sites": [["Cs", "4e", 0, 0.25, 0.6475], ["Sr", "4c", 0.25, 0.25, 0.25], ["Hg", "4a", 0, 0, 0], ["F", "4e", 0, 0.25, 0.1084], ["F", "4e", 0, 0.25, 0.3751], ["F", "16j", 0.1857, 0.0289, 0.8649]], "relaxed_in": "r²SCAN", "before_relaxation": {"source": "a calculated one from the Alexandria database", "space_group": "Imma", "cell": {"a": 7.934, "b": 8.458, "c": 10.997}, "sites": [["Cs", "4e", 0, 0.25, 0.6394], ["Sr", "4c", 0.25, 0.25, 0.25], ["Hg", "4a", 0, 0, 0], ["F", "4e", 0, 0.25, 0.1051], ["F", "4e", 0, 0.25, 0.3725], ["F", "16j", 0.1879, 0.0286, 0.8644]]}}, "notes_on_the_results": {"notes": ["Through its 8 F, Sr shares edges with 2 Sr and 4 Hg. Through its 6 F, Hg shares edges with 4 Sr, and corners with 2 Hg (Hg–F–Hg 121°). That count leaves out Cs.", "The band gap is direct, at the zone-boundary point k = (0, 0.5, 0.5). The valence bands are as high at the zone-boundary point k = (0.5, 0, 0.5), to within 0.01 eV. Here k is in the reciprocal axes of the conventional cell.", "At its size, the gap in r²SCAN is typically 20 to 40% too narrow, by our tests, and can be under half the real one."]}, "run_times": {"relaxation_and_ground_state": ["The learned potential PET-MAD, first guess at the structure, which DFT may not use (18 atoms): 14 s on 4 vCPUs (AMD EPYC).", "r²SCAN single point, 6 runs (18 atoms): from 17 s (45 k-points, light settings) to 35 s (4×4×4 k-mesh, spin-polarised, light settings) on 4 vCPUs (Intel Xeon), summing to 2.8 min.", "r²SCAN single point, 9 runs (spin-polarised): from 5 s (18 atoms, 45 k-points, light settings) to 26 s (36 atoms, 32 k-points, light settings) on 16 vCPUs, summing to 2.6 min.", "r²SCAN relaxation (18 atoms, 4×4×4 k-mesh, spin-polarised, 7 steps): 32 s on 16 vCPUs (Intel Xeon).", "r²SCAN single point with band energies, 3 runs (18 atoms, spin-polarised): from 12 s (45 k-points, bands at 14 k-points) to 1.7 min (5×5×5 k-mesh, bands at 138 k-points) on 16 vCPUs (Intel Xeon), summing to 2.8 min.", "r²SCAN+SOC single point with band energies (18 atoms, 45 k-points, bands at 14 k-points): 35 s on 16 vCPUs (Intel Xeon).", "Together these used 1.9 vCPU-hours."]}}